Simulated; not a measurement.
{"title": "The resistivity that dilute N adds to WSi2", "method": "Plane-wave PAW DFT in our DFT code, at 570 eV with a Fermi–Dirac smearing of 0.1 eV. In a small cell of 81 sites, r²SCAN relaxed each defect from one or more shaken starts with no symmetry, and the lowest end was searched for lower electronic and magnetic states in each functional but LAK, which is run without spin, and only where r²SCAN finds no moment. A moment that gains under 0.01 eV is dropped. That form, and up to two within 0.2 eV of it, were then relaxed with their symmetry held in a large cell of 225 sites at the crystal's own lattice, which chose between them. The resistivity is that of a lone defect in the infinite metal, to all orders in the large cell's self-consistent potential (on 3×3×3 k-points), and is averaged over its equivalent sites and orientations. One at.% is one defect for each 100 of the crystal's atoms. PBEsol, RPBE and LAK take the same structure, scaled to their own volume of the crystal. It's the cold, dilute limit, with no phonons, clusters or Kondo effect, and with no spin–orbit coupling unless that is named.", "our tests": "In our r²SCAN tests on about ten symmetric defects in six good metals, a denser mesh or a smearing of 0.04 eV changed the resistivity by at most 2%, and a cell of half the size by at most 4% (or 5% for one very weak scatterer). On 28 impurities' places, about twice as many fresh starts of the same kinds found nothing lower by more than about 0.01 eV, but other kinds of start often did. The functionals' spread is no bound on the error. Every guest between the sites also had a separate search, which began with it in a host atom's place. That found a lower form for about one in twelve, all in compounds, and their records give that form or tell of it. About half of all the guests between the sites also had a wider search in VASP, which led to a form lower than ours for about 4% of them, so some of the rest probably have one too. Where H, B, C, N, O, F, P, S, Cl or Ar stands for a host atom, it was also searched from farther off that site. That found a lower form or pair at about one site in five, as their records say. Other guests had that search only in a few roomy hosts. About 600 of the searched sites also had a wider search in VASP, which led to a still lower form or pair at about 4% of them, so some of the rest probably have one too.", "lab check": "This method passed its lab check on elemental metals. The main method differed from the measured residual resistivities of 67 solutes and vacancies, in 12 elemental metals, by 30% on average, where our limit for passing is 35%. The 6 vacancies were off by a factor of 1.6 on average (5 too high), and the 12 solutes in cobalt by a factor of 1.6 on average (11 too low). The worst was a magnetic solute, too low by a factor of 4.9 in r²SCAN, but within a quarter in three other functionals. The main method differed from 6 less certain values, among them Ru's only two, by a factor of 2.3 on average. We found no measurement for Rh, Ir or a compound.", "host": {"formula": "WSi2", "structure": "C11b", "space group": "I4/mmm (139)", "a, b and c in r²SCAN, Å": [3.212, 3.212, 7.804]}, "defects": [{"defect": "N between the sites", "the added resistivity in the dilute limit, in µΩ·cm per at.%, as a mean over directions": {"r²SCAN": 92.1, "PBEsol": 81.8, "RPBE": 83.4, "LAK": 97.8}, "the methods' range, as % of their mean": 18, "that resistivity along each axis, in r²SCAN": {"a": 59.6, "c": 157.0}, "that resistivity from the small cell, in r²SCAN": {"relaxed": 102.0, "relaxed, with spin–orbit coupling": 109.0}, "the relaxed defect, in r²SCAN": {"nearest atoms' distances from it, Å (and those of their sites in the perfect crystal)": ["2 Si at 1.76 (1.66)", "2 W at 2.04 (1.82)"], "largest move of a host atom, Å": 0.23, "swelling of the crystal at a fixed number of sites, Å³, from the stress": 10.5, "Bader charge, e": -2.2, "host atoms' median Bader charges, e": {"W": 0.1, "Si": -0.05}}, "search": {"starts": 7, "of which ended in this form": 5, "next lowest ends, in r²SCAN": [{"eV higher, in the small cell": 0.6, "nearest atoms": {"Si": 2, "W": 2}, "shortest distance, Å": 1.73}, {"eV higher, in the small cell": 0.6, "nearest atoms": {"Si": 2, "W": 1}, "shortest distance, Å": 1.72}]}, "doubts": ["Some of these results are doubtful; see the notes after them."], "notes_on_the_results": {"doubts": ["Defects add very much in this crystal, as they do in semimetals. The value is only the slope at vanishing concentration, with the pure, cold crystal's Fermi level. A whole at.% would shift and blur the bands, and may add far less, as it may at room temperature."]}}, {"defect": "N bound to a vacancy on the W site", "the added resistivity in the dilute limit, in µΩ·cm per at.%, as a mean over directions": {"r²SCAN": 97.9, "PBEsol": 97.7, "RPBE": 97.7, "LAK": 98.1}, "the methods' range, as % of their mean": 0, "that resistivity along each axis, in r²SCAN": {"a": 115.0, "c": 64.6}, "that resistivity from the small cell, in r²SCAN": {"relaxed": 107.0, "with the host's atoms left on their sites": 127.0, "relaxed, with spin–orbit coupling": 115.0}, "the relaxed defect, in r²SCAN": {"nearest atoms' distances from it, Å (and those of their sites in the perfect crystal)": ["1 Si at 1.72 (1.43)", "1 Si at 1.88 (2.03)", "2 Si at 1.95 (2.28)"], "largest move of a host atom, Å": 0.36, "distance from the site's middle, Å": 1.23, "swelling of the crystal at a fixed number of sites, Å³, from the stress": 0.5, "Bader charge, e": -2.44, "host atoms' median Bader charges, e": {"W": 0.1, "Si": -0.05}}, "search": {"starts": 10, "of which ended in this form": 1, "next lowest ends, in r²SCAN": [{"eV higher, in the large cell": 0.04, "nearest atoms": {"Si": 3}, "shortest distance, Å": 1.71}, {"eV higher, in the small cell": 0.66, "nearest atoms": {"Si": 4}, "shortest distance, Å": 1.76}, {"eV higher, in the small cell": 0.93, "nearest atoms": {"Si": 3, "W": 1}, "shortest distance, Å": 1.79}]}, "doubts": ["Some of these results are doubtful; see the notes after them."], "notes_on_the_results": {"doubts": ["Defects add very much in this crystal, as they do in semimetals. The value is only the slope at vanishing concentration, with the pure, cold crystal's Fermi level. A whole at.% would shift and blur the bands, and may add far less, as it may at room temperature."]}}, {"defect": "N bound to a vacancy on the Si site", "the added resistivity in the dilute limit, in µΩ·cm per at.%, as a mean over directions": {"r²SCAN": 20.1, "PBEsol": 18.1, "RPBE": 18.8, "LAK": 22.3}, "the methods' range, as % of their mean": 21, "that resistivity along each axis, in r²SCAN": {"a": 22.2, "c": 15.7}, "that resistivity from the small cell, in r²SCAN": {"relaxed": 26.6, "with the host's atoms left on their sites": 32.5, "relaxed, with spin–orbit coupling": 29.1}, "the relaxed defect, in r²SCAN": {"nearest atoms' distances from it, Å (and those of their sites in the perfect crystal)": ["1 Si at 1.75 (1.56)"], "largest move of a host atom, Å": 0.2, "distance from the site's middle, Å": 1.02, "swelling of the crystal at a fixed number of sites, Å³, from the stress": -1.1, "Bader charge, e": -1.85, "host atoms' median Bader charges, e": {"W": 0.1, "Si": -0.05}}, "search": {"starts": 9, "of which ended in this form": 2, "next lowest ends, in r²SCAN": [{"eV higher, in the small cell": 0.52, "nearest atoms": {"Si": 2, "W": 3}, "shortest distance, Å": 2.13}, {"eV higher, in the small cell": 3.83, "nearest atoms": {"Si": 1, "W": 2}, "shortest distance, Å": 1.79}]}, "doubts": ["Some of these results are doubtful; see the notes after them."], "notes_on_the_results": {"doubts": ["Defects add very much in this crystal, as they do in semimetals. The value is only the slope at vanishing concentration, with the pure, cold crystal's Fermi level. A whole at.% would shift and blur the bands, and may add far less, as it may at room temperature.", "The small cell's value is 32% higher, so the large one's may not have converged.", "In r²SCAN, PBEsol, RPBE and LAK the program warns that the defect's disturbance fills the supercell."]}}], "where it sits": {"about": "Each place's energy over the lowest one's, in eV, with any host atom that it replaces returned to the crystal. Vibrations are left out, and this doesn't say how much dissolves. The energies depend on the host's chemical potentials, and are given at the two outer bounds, where one of its own point defects costs nothing. A compound that forms a second phase first can stop an eV or more short of either. A functional is left out if those defects lack it, or if in it they would form by themselves. A place that is lowest at both bounds is lowest at any composition, and otherwise these don't settle it.", "at the bound that is rich in W": {"between the sites": {"r²SCAN": 1.48, "PBEsol": 1.11, "RPBE": 1.15}, "bound to a vacancy on the W site": {"r²SCAN": 4.36, "PBEsol": 4.14, "RPBE": 3.87}, "bound to a vacancy on the Si site": {"r²SCAN": 0.0, "PBEsol": 0.0, "RPBE": 0.0}}, "at the bound that is rich in Si": {"between the sites": {"r²SCAN": 2.63, "PBEsol": 2.23, "RPBE": 2.14}, "bound to a vacancy on the W site": {"r²SCAN": 0.0, "PBEsol": 0.0, "RPBE": 0.0}, "bound to a vacancy on the Si site": {"r²SCAN": 3.91, "PBEsol": 3.75, "RPBE": 3.42}}, "halfway between those": {"between the sites": {"r²SCAN": 0.1, "PBEsol": 0.0, "RPBE": 0.0}, "bound to a vacancy on the W site": {"r²SCAN": 0.23, "PBEsol": 0.4, "RPBE": 0.29}, "bound to a vacancy on the Si site": {"r²SCAN": 0.0, "PBEsol": 0.2, "RPBE": 0.06}}}, "series": ["The resistivity of N between the sites in conductors for wiring (those whose own defects typically add over 60 µΩ·cm per at.%)", "The resistivity of foreign atoms between the sites of WSi2", "The resistivity of N in place of an atom in conductors for wiring (those whose own defects typically add over 60 µΩ·cm per at.%)", "The resistivity of foreign atoms on the W site of WSi2", "The resistivity of foreign atoms on the Si site of WSi2"], "structures, in r²SCAN": {"crystal": {"primitive vectors, Å": [[0.0, -3.2116, 0.0], [-3.2116, 0.0, 0.0], [1.6058, -1.6058, -3.902]], "atoms, Å": ["W 0 0 0", "Si -1.6058 -1.6058 -1.289", "Si 0 -3.2116 -2.6131"], "supercell, in primitive vectors": [[0, 5, 0], [-5, 0, 0], [-4, -1, 3]]}, "N between the sites": {"place in the crystal, Å": [0.0, -1.606, -0.854], "nearest atoms, from there": ["N 0 0 0", "Si -1.678 0 -0.52", "Si 1.678 0 -0.52", "W 0 -1.805 0.959", "W 0 1.805 0.959", "Si 0 1.724 -1.839", "Si 0 -1.724 -1.839", "Si 1.57 0 2.192", "Si -1.57 0 2.192", "W 1.598 0 -3.043", "W -1.598 0 -3.043", "Si -1.614 -3.227 -0.445", "Si 1.614 -3.227 -0.445", "Si -1.614 3.227 -0.445", "Si 1.614 3.227 -0.445", "W -3.185 -1.6 0.844", "W 3.185 -1.6 0.844", "W -3.185 1.6 0.844", "W 3.185 1.6 0.844", "Si 0 1.633 3.48", "Si 0 -1.633 3.48", "Si -3.209 1.635 -1.774", "Si 3.209 1.635 -1.774", "Si -3.209 -1.635 -1.774", "Si 3.209 -1.635 -1.774"]}, "N bound to a vacancy on the W site": {"place in the crystal, Å": [0.0, 0.0, 0.0], "nearest atoms, from there": ["N 0.169 0.169 1.208", "Si -1.366 1.373 1.162", "Si 1.373 -1.366 1.162", "Si 1.497 1.497 1.232", "Si -1.537 -1.537 -1.248", "Si 1.574 1.574 -1.273", "Si -1.577 1.588 -1.274", "Si 1.588 -1.577 -1.274", "Si 0.002 0.002 -2.595", "Si -1.675 -1.675 1.256", "Si -0.002 -0.002 2.915", "W -0.011 -3.206 -0.008", "W -3.206 -0.011 -0.008", "W -0.001 3.239 -0.021", "W 3.239 -0.001 -0.021", "Si 0.001 3.18 2.592", "Si 3.18 0.001 2.592", "Si -3.184 0.023 2.596", "Si 0.023 -3.184 2.596", "Si -3.212 -0.004 -2.613", "Si -0.004 -3.212 -2.613", "Si 0.002 3.221 -2.616", "Si 3.221 0.002 -2.616", "W 1.603 1.603 -3.9", "W -1.602 -1.602 -3.901", "W -1.602 1.604 -3.901", "W 1.604 -1.602 -3.901"]}, "N bound to a vacancy on the Si site": {"place in the crystal, Å": [-1.606, -1.606, -1.289], "nearest atoms, from there": ["N 0 0 1.022", "Si 1.515 1.515 -1.313", "Si -1.515 1.515 -1.313", "Si 1.515 -1.515 -1.313", "Si -1.515 -1.515 -1.313", "W 1.591 -1.591 1.292", "W -1.591 -1.591 1.292", "W 1.591 1.591 1.292", "W -1.591 1.591 1.292", "W 0 0 -2.709", "Si 0 0 2.773", "Si 0 -3.187 -0.029", "Si 0 3.187 -0.029", "Si -3.187 0 -0.029", "Si 3.187 0 -0.029", "Si 0 3.21 2.591", "Si -3.21 0 2.591", "Si 3.21 0 2.591", "Si 0 -3.21 2.591", "W 0 3.226 -2.633", "W 3.226 0 -2.633", "W -3.226 0 -2.633", "W 0 -3.226 -2.633", "Si -3.185 -3.185 -0.006", "Si 3.185 -3.185 -0.006", "Si -3.185 3.185 -0.006", "Si 3.185 3.185 -0.006"]}}, "run_times": ["r²SCAN relaxation of the perfect crystal in our DFT code (3 atoms): 11 s on 8 vCPUs (AMD EPYC).", "r²SCAN relaxations from several starts, without symmetry, in our DFT code, 3 runs (81 to 82 atoms): 1,067 to 1,956 s each on 16 vCPUs (AMD EPYC).", "r²SCAN search for lower electronic states in our DFT code, 3 runs (81 to 82 atoms): 483 to 645 s each on 16 vCPUs (AMD EPYC).", "PBEsol stresses of the perfect crystal, for its volume, in our DFT code (3 atoms): 13 s on 8 vCPUs (AMD EPYC).", "PBEsol search for lower electronic states in our DFT code, 3 runs (81 to 82 atoms): 187 to 275 s each on 16 vCPUs (AMD EPYC).", "RPBE stresses of the perfect crystal, for its volume, in our DFT code (3 atoms): 18 s on 8 vCPUs (AMD EPYC).", "RPBE search for lower electronic states in our DFT code, 3 runs (81 to 82 atoms): 180 to 468 s each on 16 vCPUs (AMD EPYC).", "r²SCAN relaxation in our DFT code, 4 runs (225 to 226 atoms): 252 to 706 s each on 16 vCPUs (AMD EPYC).", "r²SCAN residual resistivity in our DFT code, 8 runs (81 to 226 atoms): 117 to 773 s each on 16 vCPUs (AMD EPYC).", "PBEsol residual resistivity in our DFT code, 3 runs (225 to 226 atoms): 452 to 548 s each on 16 vCPUs (AMD EPYC).", "RPBE residual resistivity in our DFT code, 3 runs (225 to 226 atoms): 283 to 525 s each on 16 vCPUs (AMD EPYC).", "LAK stresses of the perfect crystal, for its volume, in our DFT code (3 atoms): 16 s on 8 vCPUs (AMD EPYC).", "LAK residual resistivity in our DFT code, 3 runs (225 to 226 atoms): 367 to 547 s each on 16 vCPUs (AMD EPYC).", "r²SCAN+SOC residual resistivity in our DFT code, 2 runs (81 to 82 atoms): 551 to 671 s each on 16 vCPUs (AMD EPYC).", "r²SCAN single point on the perfect supercell in our DFT code, 2 runs (81 to 225 atoms): 11 to 46 s each on 16 vCPUs (AMD EPYC).", "PBEsol single point on the perfect supercell in our DFT code (225 atoms): 43 s on 16 vCPUs (AMD EPYC).", "RPBE single point on the perfect supercell in our DFT code (225 atoms): 42 s on 16 vCPUs (AMD EPYC).", "r²SCAN stresses of the perfect crystal, for its volume, in our DFT code (3 atoms): 19 s on 8 vCPUs (AMD EPYC).", "r²SCAN+SOC residual resistivity in our DFT code, in which at least one calculation stopped for want of memory: 454 s on 16 vCPUs (Intel Xeon).", "r²SCAN+SOC residual resistivity in our DFT code (81 atoms): 41 s on one H200."]}